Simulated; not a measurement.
{"formula": "Mg2GeSe4", "space_group": "Pnma", "property": "the gap and the moments in a hybrid functional", "method": {"name": "a hybrid functional, starting from the crystal as relaxed in r²SCAN", "program": "dft", "settings": {"hybrid": "B3LYP"}, "run_in": "B3LYP", "as_run": ["The DFT code calculated the crystal as relaxed in r²SCAN, with no atom moved, in B3LYP, which has 20% exact exchange at every range, with parameters fitted to molecules."], "in_general": "Bands and any moments are made self-consistent in the hybrid from the ground state's magnetic order, with atoms held and without spin–orbit coupling. The less a crystal screens, the more exact exchange it needs. In our tests against 125 nonmagnetic solids' measured gaps, HSE06 was mostly nearer where PBE0 gave under 5 eV, which averaged 0.5 too wide. PBE0 was nearer above. Beyond 6.5 eV both fell short. The DFT code gives the levels and the moments, and our own scripts find the band edges among them."}, "notes": ["The DFT code calculated the crystal as relaxed in r²SCAN, with no atom moved, in B3LYP, which has 20% exact exchange at every range, with parameters fitted to molecules."], "structure": {"cell": {"a": 13.503, "b": 7.856, "c": 6.341}, "sites": [["Mg", "4a", 0, 0, 0], ["Mg", "4c", 0.2312, 0.25, 0.4968], ["Ge", "4c", 0.4116, 0.25, 0.9108], ["Se", "4c", 0.0709, 0.25, 0.748], ["Se", "4c", 0.4073, 0.25, 0.2787], ["Se", "8d", 0.168, 0.5157, 0.2458]], "relaxed_in": "r²SCAN", "starting_structure": "a calculated one from the Materials Project"}, "values": {"band_gap_by_B3LYP_in_eV": 2.8}, "notes_on_the_results": {"notes": ["Band gap (B3LYP): 2.80 eV, indirect, from Γ to a point near k = (0, 0, 0.33). The least direct gap is 2.93 eV, at a point near k = (0, 0, 0.3). r²SCAN's own gap is 1.87 eV, and its least direct gap is 2.02 eV. Here k is in the reciprocal axes of the conventional cell."]}, "run_times": {"this_calculation": ["B3LYP single point with band energies (28 atoms, 18 k-points, bands at 7 k-points): 70 s on 32 vCPUs (AMD EPYC)."]}}